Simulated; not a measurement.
{"film": "amorphous In–Ga–Zn oxide (In:Ga:Zn = 2:2:1)", "defect": "one added H", "series": "Added H atoms in amorphous In–Ga–Zn oxide (In:Ga:Zn = 2:2:1), from site to site", "method": "Plane-wave PAW DFT in our DFT code, at the one k-point (¼, ¼, ¼) and at the film's own fixed lattice. r²SCAN found the structures, with the middle of a smooth cutoff at 330 eV in the searches and then at 540 eV. HSE06, DD-PBE0 and HISS are single points at those structures, at 510 eV. DD-PBE0 has 1/ε∞ = 0.278 of exact exchange, by the film's calculated ε∞, and HISS is a double range-separated hybrid. An even number of electrons was relaxed without spin, and then tested for a lower magnetic state in r²SCAN, but in the hybrids only at saddles with a narrow gap. \"HSE06, relaxed\" is no single point, but has each structure converged again in HSE06. At each charge DFT relaxed starting structures about the site, and for a full shell that stayed there a learned potential proposed more. The lowest form at the site was taken, which needn't be the lowest in the cell. Where hops were searched, it then settled, step by step, into any lower minimum that it reaches with its electrons kept, either over less than 0.2 eV or, if that minimum is no hop away, by a way no higher than its lowest hop. Values are for the settled form unless they say otherwise. H was searched throughout one sphere, of radius 3.5 Å about an O, so its forms lie at different places. At +1 it's a hydroxyl. At −1 it was searched as H⁻ on metal, and separately as a hydroxyl beside two electrons that metals trap within 4.2 Å of the H, and a level takes the lower of those in each method unless it says otherwise. That second search mostly began by drawing two metals together as the O between them made way. It had no learned potential, hops or settling, so how fast its form arises is unknown, and charge 0 wasn't started from it. A hop moves an O or H by over 1.5 Å to another site, or changes what an H is bonded to. It keeps any trapped electrons at every minimum and saddle on its way, and in r²SCAN has a barrier back of at least 0.15 eV. Its barrier is r²SCAN's highest saddle over the start, with no zero-point energy or correction for images. Where it has several, those within 0.1 eV of that one were tested too, and some lower ones, as where its prefactor is large. Its rate adds the waiting time over any of them that lengthens the wait by a quarter or more in some method. An untested one may still be the slowest. A rate is along that one way, and counts no time in any minimum but the start. A hop's end may fall further. A single hop may be undone, so these aren't the activation energies of diffusion. Climbing-image nudged elastic bands (NEBs) ran towards the likeliest neighbouring minima. A saddle was sought at each hump, and any that converged was relaxed down both sides, until saddles, or NEBs with no hump, joined the two ends, or a few rounds had run. The lowest hops found are given, with each sort of end in turn. Rates are from harmonic transition-state theory with quantum modes and no thermal expansion, times Skodje and Truhlar's tunnelling factor for a parabolic barrier. A prefactor is one saddle's rate divided by exp(−barrier/kT), so it includes the zero-point energy, which the barrier leaves out. Every method's rate has r²SCAN's prefactor, in which any other mode within 15 cm⁻¹ of zero counts as 15. The modes are the whole cell's, at the lower cutoff. Structures and charges are r²SCAN's. In, Ga and Zn count as bonded to O within 2.65, 2.35 and 2.5 Å, and to H within 2.45, 2.2 and 2.25. A bond to O is broken or made if it passes that by 0.15 Å on both sides. Coordinates are in Å from the O, the vacant site, the H or the middle of two H.", "film's_making": "The film is modelled by 8 cubic, periodic and stoichiometric cells of 168 atoms, with no surface and no hydrogen of their own. A learned potential cooled each from a melt, at 10 K/ps from 1,900 to 700 K, at no pressure. r²SCAN relaxed the cells to zero pressure, though a cube keeps a shear stress of about 1 GPa, and aged them: it put a vacancy (neutral, and +2) or a proton at each O, or a hydride beside each metal atom, relaxed, undid that and relaxed again, and kept any form that was over 0.04 eV lower with no O–O or metal–metal bond. A wider search can still find lower ones. A sputtered or ALD film isn't made so, and its structure may differ.", "known_errors": "At 34 sites r²SCAN's search was repeated with twice the effort and another seed. Of their 50 lowest barriers, 37 stayed within 0.05 eV. The rest moved by a median of 24%, and three several-fold, mostly as the defect began in another form. At the full cutoff and with opposite finite differences, 12 hops' r²SCAN prefactors moved by 0.08 of a decade (root mean square; 20%), but the harmonic approximation itself wasn't tested. Converged again in cells eight times as large, in r²SCAN at the lower cutoff, 61 barriers moved by 0.10 eV (root mean square; 12% of their mean), and most where the defect rearranges the film widely. Nine more had saddles whose filled level lay over r²SCAN's conduction edge or within 0.3 eV of it, and at least four of those ionised. Even with their electrons kept at the defect, the nine fell by 25% on average (17% in HSE06 at those structures), and two by over 75%. At the same structures, 31 r²SCAN barriers differed in VASP by 0.05 eV (root mean square; 6%). Against the RPA at the same structures, 36 barriers of defects with H were on average 12% lower in r²SCAN, and 7 to 8% in HSE06 and DD-PBE0, while HISS's scattered by 12%. For 24 of bare vacancies, the root mean square difference was 5% in HSE06 and DD-PBE0, 10% in r²SCAN and 14% in HISS. ", "lab_check": "We found no measurement of single hops in a film, or of H⁻'s, so only H⁺'s long-range diffusion was tested. For H⁺ in crystalline In₂O₃, HSE06's diffusivity at 450 °C was 6 times the measured one, within our bar of 30 times, but its activation energy was 44% (0.21 eV) too high, which misses our bar of 25%. In amorphous InGaZnO₄, HSE06's diffusivity (a geometric mean of eight cells) was off from four measured ones by a factor of 12 (from the logarithms' root mean square), within the bar of 30, being about 12 times too low at 100 °C and 19 times too high at 400. Its activation energy was 54% (0.44 eV) over the slope through those four, which misses the bar of 25%, and the other methods' were 46 to 68% over. The search was widened after the first comparison, in which HSE06 had a factor of 14 and 61%. The four are from one study, by way of a later paper's figure, of films rich in H whose ratio we took to be 1:1:1, and don't lie on one line: deuterium's slope up to 200 °C is 0.89 eV, and H's from 300 °C is 1.29. In crystalline ZnO, where we set no bar as measured slopes disagree, HSE06's diffusivity at 300 °C was about 85 times two measured ones, which traps may lower. Models of films' anneals and transistors' drift that were built on like calculations have missed their tests against measurements.", "cell": {"atoms": "In28 Ga28 Zn14 O98", "side_Å": 13.07, "film's_density_g/cm³": 5.88}, "site": "cell 4, site 142, an O that was chosen at random, apart from its cell's others", "charges": [{"charge": "+1", "start": {"hydrogen_is": "a hydroxyl", "hydrogen": [{"nearest_O_Å": 0.973, "next_O_Å": 2.05, "between_those_O_Å": 2.71, "nearest_O's_metals": "Ga at 1.86 Å (4 O), In at 2.31 Å (6 O), Zn at 2.39 Å (5 O)", "Bader_charge_e": 0.6}]}, "search": "17 relaxations at neighbouring places, 26 NEBs and 29 saddles", "hops": [{"hop": "the proton moves to another O", "saddles_on_the_way": 1, "H_moves_Å": [2.4], "film's_change": {"furthest_move": "Zn by 0.28 Å"}, "saddle": {"its_unstable_mode_moves_most": "H", "hydrogen": [{"nearest_O_Å": 1.147, "next_O_Å": 1.31, "between_those_O_Å": 2.37, "nearest_O's_metals": "In at 2.07 Å (5 O), In at 2.09 Å (6 O), In at 2.26 Å (6 O)", "Bader_charge_e": 0.62}], "atoms_within_3.5_Å_of_the_moving_H_xyz": "H 0.00 0.00 0.00; O 1.13 -0.03 -0.21; O -0.98 0.37 0.79; In 0.74 1.43 1.48; Ga -2.03 -1.07 0.96; In 2.09 -1.55 0.83; O 0.02 1.13 -2.53; In 1.99 0.63 -1.99; O -2.03 -1.96 -0.67; O 1.39 -0.52 2.59; O 0.60 -2.96 1.04; O -0.38 3.17 0.31", "imaginary_wavenumber_cm⁻¹": 744}, "end": {"hydrogen_is": "a hydroxyl", "hydrogen": [{"nearest_O_Å": 0.972, "next_O_Å": 2.3, "between_those_O_Å": 2.71, "nearest_O's_metals": "In at 2.13 Å (5 O), In at 2.17 Å (6 O), In at 2.26 Å (6 O)", "Bader_charge_e": 0.61}]}, "end_over_the_start_eV": {"r²SCAN": 0.19, "HSE06": 0.21, "DD-PBE0": 0.21, "HISS": 0.2, "HSE06, relaxed": 0.22}, "barrier_eV": {"r²SCAN": 0.55, "HSE06": 0.55, "DD-PBE0": 0.57, "HISS": 0.61, "HSE06, relaxed": 0.55}, "barrier's_range_across_methods": {"eV": 0.06, "percent_of_their_mean": 10}, "zero-point_change_eV": -0.11, "rates": {"100 °C": {"prefactor_THz": 230.0, "log10_of_the_rate_per_second": {"r²SCAN": 6.9, "HSE06": 6.9, "DD-PBE0": 6.7, "HISS": 6.1, "HSE06, relaxed": 6.9}, "range_in_decades": 0.8, "H's_rate_over_D's": 3.9}, "250 °C": {"prefactor_THz": 78.0, "log10_of_the_rate_per_second": {"r²SCAN": 8.6, "HSE06": 8.6, "DD-PBE0": 8.4, "HISS": 8.0, "HSE06, relaxed": 8.5}, "range_in_decades": 0.6, "H's_rate_over_D's": 2.7}, "400 °C": {"prefactor_THz": 44.0, "log10_of_the_rate_per_second": {"r²SCAN": 9.5, "HSE06": 9.5, "DD-PBE0": 9.4, "HISS": 9.1, "HSE06, relaxed": 9.5}, "range_in_decades": 0.4, "H's_rate_over_D's": 2.2}}}, {"hop": "the proton moves to another O", "saddles_on_the_way": 2, "at_the_highest": "a rearrangement on the way", "H_moves_Å": [0.86], "film's_change": {"furthest_move": "Ga by 1.10 Å", "move_over_0.5_Å": "1 Ga, 1 O and 2 Zn", "bonds_broken": "1 In–O, 1 Ga–O and 2 Zn–O", "bonds_made": "1 Ga–O and 1 Zn–O"}, "saddle": {"its_unstable_mode_moves_most": "Ga", "hydrogen": [{"nearest_O_Å": 1.024, "next_O_Å": 1.59, "between_those_O_Å": 2.58, "nearest_O's_metals": "Ga at 1.87 Å (5 O), In at 2.15 Å (6 O)", "Bader_charge_e": 0.64}], "moving_O's_metals": "In at 2.07 Å (4 O), In at 2.12 Å (5 O), Ga at 2.27 Å (5 O)", "atoms_within_3.5_Å_of_the_moving_O_xyz": "O 0.00 0.00 0.00; In -0.51 -1.33 -1.50; In -0.73 1.99 -0.12; Ga 1.83 0.92 0.98; O 1.32 2.48 0.18; O 1.45 0.10 2.55; O -0.85 2.00 2.16; Zn -2.27 -1.20 1.85; O -0.52 2.25 -2.20; Ga -0.15 0.68 3.23; Zn 0.75 1.13 -3.10; H 3.19 -0.93 0.69; O 3.38 0.04 0.42; O -0.09 -0.59 -3.35; Zn 1.15 -1.86 2.69; O -0.89 -1.01 3.20", "imaginary_wavenumber_cm⁻¹": 101}, "end": {"hydrogen_is": "a hydroxyl", "hydrogen": [{"nearest_O_Å": 1.054, "next_O_Å": 1.5, "between_those_O_Å": 2.53, "nearest_O's_metals": "Ga at 1.89 Å (4 O), In at 2.16 Å (6 O), Zn at 2.35 Å (4 O)", "Bader_charge_e": 0.63}]}, "end_over_the_start_eV": {"r²SCAN": 0.85, "HSE06": 0.85, "DD-PBE0": 0.88, "HISS": 0.97, "HSE06, relaxed": 0.85}, "barrier_eV": {"r²SCAN": 1.0, "HSE06": 1.02, "DD-PBE0": 1.06, "HISS": 1.2, "HSE06, relaxed": 1.03}, "barrier's_range_across_methods": {"eV": 0.19, "percent_of_their_mean": 18}, "zero-point_change_eV": -0.05, "rates": {"100 °C": {"prefactor_THz": 62.0, "log10_of_the_rate_per_second": {"r²SCAN": 0.2, "HSE06": 0.0, "DD-PBE0": -0.6, "HISS": -2.4, "HSE06, relaxed": -0.1}, "range_in_decades": 2.6, "H's_rate_over_D's": 1.3}, "250 °C": {"prefactor_THz": 44.0, "log10_of_the_rate_per_second": {"r²SCAN": 4.0, "HSE06": 3.8, "DD-PBE0": 3.4, "HISS": 2.1, "HSE06, relaxed": 3.8}, "range_in_decades": 1.8, "H's_rate_over_D's": 1.2}, "400 °C": {"prefactor_THz": 36.0, "log10_of_the_rate_per_second": {"r²SCAN": 6.0, "HSE06": 5.9, "DD-PBE0": 5.6, "HISS": 4.6, "HSE06, relaxed": 5.9}, "range_in_decades": 1.4, "H's_rate_over_D's": 1.2}}}, {"hop": "the proton moves to another O", "saddles_on_the_way": 1, "H_moves_Å": [3.12], "film's_change": {"furthest_move": "O by 0.61 Å", "move_over_0.5_Å": "1 O"}, "saddle": {"its_unstable_mode_moves_most": "H", "hydrogen": [{"nearest_O_Å": 0.972, "next_O_Å": 2.29, "between_those_O_Å": 2.78, "nearest_O's_metals": "Ga at 1.86 Å (4 O), Ga at 1.91 Å (4 O)", "Bader_charge_e": 0.61}], "atoms_within_3.5_Å_of_the_moving_H_xyz": "H 0.00 0.00 0.00; O 0.18 0.76 0.58; Zn -0.20 -1.67 1.51; O 1.60 -1.61 0.23; Ga 1.26 1.88 -0.44; Ga -1.37 1.27 1.57; O -2.02 -0.44 1.47; O -2.05 0.44 -1.52; O 2.66 0.90 -1.01; O -0.71 -3.05 0.30; O 0.63 -0.84 3.01; Zn -3.31 -0.40 -0.15; O 0.20 3.11 -1.28; O -2.12 2.60 0.57; Ga 1.09 -3.26 -0.27", "imaginary_wavenumber_cm⁻¹": 317}, "end": {"hydrogen_is": "a hydroxyl", "hydrogen": [{"nearest_O_Å": 0.985, "next_O_Å": 1.85, "between_those_O_Å": 2.77, "nearest_O's_metals": "In at 2.12 Å (4 O), In at 2.26 Å (5 O)", "Bader_charge_e": 0.61}]}, "end_over_the_start_eV": {"r²SCAN": 0.31, "HSE06": 0.33, "DD-PBE0": 0.33, "HISS": 0.36, "HSE06, relaxed": 0.33}, "barrier_eV": {"r²SCAN": 1.16, "HSE06": 1.25, "DD-PBE0": 1.27, "HISS": 1.36, "HSE06, relaxed": 1.25}, "barrier's_range_across_methods": {"eV": 0.2, "percent_of_their_mean": 16}, "zero-point_change_eV": -0.04, "rates": {"100 °C": {"prefactor_THz": 34.0, "log10_of_the_rate_per_second": {"r²SCAN": -2.1, "HSE06": -3.3, "DD-PBE0": -3.6, "HISS": -4.9, "HSE06, relaxed": -3.4}, "range_in_decades": 2.8, "H's_rate_over_D's": 1.3}, "250 °C": {"prefactor_THz": 30.0, "log10_of_the_rate_per_second": {"r²SCAN": 2.3, "HSE06": 1.5, "DD-PBE0": 1.3, "HISS": 0.3, "HSE06, relaxed": 1.4}, "range_in_decades": 2.0, "H's_rate_over_D's": 1.3}, "400 °C": {"prefactor_THz": 28.0, "log10_of_the_rate_per_second": {"r²SCAN": 4.8, "HSE06": 4.1, "DD-PBE0": 4.0, "HISS": 3.3, "HSE06, relaxed": 4.1}, "range_in_decades": 1.5, "H's_rate_over_D's": 1.3}}}]}, {"charge": "−1", "start": {"hydrogen_is": "H on metal", "hydrogen": [{"nearest_O_Å": 2.569, "its_metals": "Ga at 1.58 Å (3 O)", "Bader_charge_e": -0.42}]}, "search": "22 relaxations at neighbouring places, 18 NEBs and 19 saddles", "ionising": "It can give electrons to the conduction band, as it becomes a hydroxyl. In r²SCAN the lowest such way found has its top 0.99 eV over the start. That is only an upper bound, and has no rate, since the band lies well over its true edge at this k-point.", "hops": [{"hop": "H moves among the metals", "saddles_on_the_way": 2, "at_the_highest": "a rearrangement on the way", "H_moves_Å": [2.34], "film's_change": {"furthest_move": "In by 1.39 Å", "move_over_0.5_Å": "1 In, 1 Ga and 2 O", "bonds_broken": "1 In–O and 1 Ga–O", "bonds_made": "1 In–O and 1 Ga–O"}, "saddle": {"its_unstable_mode_moves_most": "Ga", "hydrogen": [{"nearest_O_Å": 2.622, "its_metals": "In at 1.94 Å (4 O)", "Bader_charge_e": -0.46}], "atoms_within_3.5_Å_of_the_moving_H_xyz": "H 0.00 0.00 0.00; In -1.55 -0.64 -0.97; Ga 0.99 1.50 1.39; O -2.52 0.61 0.41; O 1.38 1.29 -2.12; O 0.26 0.74 2.85; O 2.67 0.87 0.95; O 0.15 2.94 0.60; O -0.98 -2.69 -1.24; O -1.22 0.06 -2.88; Zn -0.39 1.78 -2.68; In -1.95 2.58 0.32; Zn -0.01 -1.22 3.07; O 1.82 -1.73 2.20; In 3.11 1.05 -1.09", "imaginary_wavenumber_cm⁻¹": 144}, "end": {"hydrogen_is": "H on metal", "hydrogen": [{"nearest_O_Å": 2.514, "its_metals": "Ga at 1.62 Å (4 O)", "Bader_charge_e": -0.44}]}, "end_over_the_start_eV": {"r²SCAN": 0.31, "HSE06": 0.29, "DD-PBE0": 0.28, "HISS": 0.24, "HSE06, relaxed": 0.29}, "barrier_eV": {"r²SCAN": 0.5, "HSE06": 0.52, "DD-PBE0": 0.53, "HISS": 0.6, "HSE06, relaxed": 0.51}, "barrier's_range_across_methods": {"eV": 0.1, "percent_of_their_mean": 19}, "zero-point_change_eV": -0.07, "other_saddles_that_slow_it": [{"over_r²SCAN's_highest_eV": {"r²SCAN": -0.01, "HSE06": -0.07, "DD-PBE0": -0.08, "HISS": -0.15}, "imaginary_wavenumber_cm⁻¹": 46, "zero-point_change_eV": -0.03, "prefactor_THz": {"100 °C": 16.0, "250 °C": 14.0, "400 °C": 13.0}}], "rates": {"100 °C": {"prefactor_THz": 58.0, "log10_of_the_rate_per_second": {"r²SCAN": 6.4, "HSE06": 6.6, "DD-PBE0": 6.5, "HISS": 5.6, "HSE06, relaxed": 6.8}, "range_in_decades": 1.2, "H's_rate_over_D's": 1.3}, "250 °C": {"prefactor_THz": 38.0, "log10_of_the_rate_per_second": {"r²SCAN": 8.2, "HSE06": 8.4, "DD-PBE0": 8.3, "HISS": 7.8, "HSE06, relaxed": 8.5}, "range_in_decades": 0.8, "H's_rate_over_D's": 1.2}, "400 °C": {"prefactor_THz": 31.0, "log10_of_the_rate_per_second": {"r²SCAN": 9.3, "HSE06": 9.4, "DD-PBE0": 9.3, "HISS": 8.9, "HSE06, relaxed": 9.5}, "range_in_decades": 0.6, "H's_rate_over_D's": 1.1}}, "notes": ["Its rates, and H's over D's (in r²SCAN), count the other saddle given too, while the barrier and the prefactor beside them are those of r²SCAN's highest alone. A height over it is from single points at both saddles, as the search left them, with spin tested only at a narrow gap. Relaxed HSE06 takes HSE06's."]}, {"hop": "H moves among the metals", "saddles_on_the_way": 1, "H_moves_Å": [2.15], "film's_change": {"furthest_move": "O by 2.04 Å", "move_over_0.5_Å": "3 O, 1 Ga and 1 In", "bonds_broken": "1 In–O and 1 Ga–O", "bonds_made": "2 In–O and 1 Ga–O"}, "saddle": {"its_unstable_mode_moves_most": "O", "hydrogen": [{"nearest_O_Å": 2.488, "its_metals": "Ga at 1.58 Å (4 O)", "Bader_charge_e": -0.41}], "moving_O's_metals": "In at 2.02 Å (5 O), Ga at 2.09 Å (4 O), In at 2.11 Å (5 O)", "atoms_within_3.5_Å_of_the_moving_O_xyz": "O 0.00 0.00 0.00; In 1.34 1.49 0.21; Ga 1.36 -1.59 -0.01; In -1.53 -0.85 -1.18; H 0.69 -1.96 -1.39; O -2.08 -1.12 1.00; O 2.39 -0.26 1.04; In -1.53 0.61 2.31; O 0.74 -2.56 1.44; Ga -0.97 -2.19 2.00; O -1.04 2.24 -2.07; O -0.01 3.22 0.40; O -3.10 0.54 -0.92; O 0.20 1.62 2.86; O -1.16 -0.52 -3.22", "imaginary_wavenumber_cm⁻¹": 116}, "end": {"hydrogen_is": "H on metal", "hydrogen": [{"nearest_O_Å": 2.718, "its_metals": "Ga at 1.56 Å (3 O), In at 2.24 Å (5 O)", "Bader_charge_e": -0.41}]}, "end_over_the_start_eV": {"r²SCAN": 0.49, "HSE06": 0.41, "DD-PBE0": 0.37, "HISS": 0.26, "HSE06, relaxed": 0.4}, "barrier_eV": {"r²SCAN": 0.82, "HSE06": 0.73, "DD-PBE0": 0.71, "HISS": 0.65, "HSE06, relaxed": 0.73}, "barrier's_range_across_methods": {"eV": 0.17, "percent_of_their_mean": 24}, "zero-point_change_eV": 0.03, "rates": {"100 °C": {"prefactor_THz": 1.6, "log10_of_the_rate_per_second": {"r²SCAN": 1.1, "HSE06": 2.3, "DD-PBE0": 2.7, "HISS": 3.5, "HSE06, relaxed": 2.3}, "range_in_decades": 2.3, "H's_rate_over_D's": 1.0}, "250 °C": {"prefactor_THz": 2.0, "log10_of_the_rate_per_second": {"r²SCAN": 4.4, "HSE06": 5.3, "DD-PBE0": 5.5, "HISS": 6.1, "HSE06, relaxed": 5.3}, "range_in_decades": 1.7, "H's_rate_over_D's": 1.0}, "400 °C": {"prefactor_THz": 2.2, "log10_of_the_rate_per_second": {"r²SCAN": 6.2, "HSE06": 6.9, "DD-PBE0": 7.1, "HISS": 7.5, "HSE06, relaxed": 6.9}, "range_in_decades": 1.3, "H's_rate_over_D's": 1.0}}}]}], "note_on_the_runs": "A run of rough relaxations has up to four, with the time of all and the steps of the longest.", "run_times": ["rough r²SCAN relaxations of a search, in our DFT code, 11 runs (169 atoms): 69 to 468 s each on 8 vCPUs (AMD EPYC).", "rough r²SCAN bands, with their saddles and descents, in our DFT code, 44 runs (169 atoms): 135 to 2,426 s each on 8 vCPUs (AMD EPYC, Intel Xeon).", "r²SCAN saddle search and single point, in our DFT code, 6 runs (169 atoms): 289 to 366 s each on 8 vCPUs (AMD EPYC).", "single points in HSE06, DD-PBE0, HISS, with the search for lower states, in our DFT code, 9 runs (169 atoms): 38 to 78 s each on one H200.", "HSE06 saddle search and single point, in our DFT code, 5 runs (169 atoms): 28 to 38 s each on one H200.", "r²SCAN relaxation and single point, in our DFT code, 5 runs (169 atoms): 228 to 303 s each on 8 vCPUs (AMD EPYC).", "single points in HSE06, DD-PBE0, HISS, with the search for lower states, in our DFT code (169 atoms): 44 s on one H100.", "HSE06 relaxation and single point, in our DFT code, 2 runs (169 atoms): 27 s each on one H100.", "the whole cell's rough r²SCAN force constants, by finite differences, in our DFT code, 6 runs (169 atoms): 163 to 199 s each on one H200.", "HSE06 relaxation and single point, in our DFT code, 3 runs (169 atoms): 22 s each on one H200.", "the whole cell's rough r²SCAN force constants, by finite differences, in our DFT code, 2 runs (169 atoms): 193 to 205 s each on one H100.", "single points in r²SCAN, HSE06, DD-PBE0, HISS, with the search for lower states, in our DFT code, 2 runs (169 atoms): 52 to 58 s each on one H100."]}